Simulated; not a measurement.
{"formula": "C11H11BrO2", "space_group": "P-1", "property": "effective masses", "method": {"name": "r²SCAN+rVV10 without spin–orbit coupling or phonons, as the bare bands' conductivity masses, averaged over each edge's carriers at 300 K", "program": "The DFT code and BoltzTraP2 26.3.1"}, "notes": ["A carrier's mass is the harmonic mean over directions.", "The distance to the next band is the least at one k-point, among the states within 0.1 eV of the edge.", "A density-of-states mass gives the effective density of states at 300 K, and can lie under the conductivity mass where a band isn't parabolic.", "Values are capped at 50 mₑ. A heavier mass is only rough, and the interpolation's noise can make it far too light.", "Coordinates of k are in the reciprocal axes of the conventional cell.", "The remaining notes are on the crystal's structure and ground state.", "In a crystal of molecules, the gap in r²SCAN+rVV10 was typically 35 to 45% narrower than by G₀W₀ in our tests."], "structure": {"cell": {"a": 6.031, "b": 7.484, "c": 11.771, "alpha": 80.08, "beta": 89.45, "gamma": 70.8}, "sites": [["C", "2i", 0.0146, 0.075, 0.162], ["C", "2i", 0.1688, 0.8677, 0.3382], ["C", "2i", 0.1871, 0.8521, 0.9211], ["C", "2i", 0.1968, 0.7119, 0.0109], ["C", "2i", 0.2625, 0.3901, 0.7978], ["C", "2i", 0.2774, 0.545, 0.7173], ["C", "2i", 0.3683, 0.4714, 0.183], ["C", "2i", 0.3808, 0.6271, 0.1017], ["C", "2i", 0.4296, 0.3057, 0.8883], ["C", "2i", 0.4613, 0.6164, 0.7272], ["C", "2i", 0.4736, 0.7869, 0.6459], ["H", "2i", 0.0512, 0.6557, 0.0171], ["H", "2i", 0.1311, 0.7497, 0.3932], ["H", "2i", 0.1689, 0.9789, 0.3876], ["H", "2i", 0.1209, 0.3337, 0.7889], ["H", "2i", 0.1444, 0.6114, 0.6473], ["H", "2i", 0.2277, 0.4136, 0.1742], ["H", "2i", 0.326, 0.9142, 0.9049], ["H", "2i", 0.3385, 0.8161, 0.3006], ["H", "2i", 0.3081, 0.8715, 0.5988], ["H", "2i", 0.4139, 0.187, 0.9514], ["H", "2i", 0.4534, 0.1232, 0.3138], ["O", "2i", 0.0171, 0.0551, 0.7504], ["O", "2i", 0.1906, 0.1214, 0.1561], ["Br", "2i", 0.3063, 0.2924, 0.4789]], "relaxed_in": "r²SCAN+rVV10", "starting_structure": "a measured one from the Crystallography Open Database"}, "values": {"electron_mass_mₑ": 11, "electron_masses_by_direction_mₑ": {"at 6° from [1−11]": 4.7, "at 24° from a": 22, "at 24° from b": "over 50"}, "electron_density_of_states_mass_mₑ": 11, "effective_density_of_conduction_states_at_300_K_per_cm3": 9e+20, "conduction_bottom_at": "Γ", "distance_to_the_next_conduction_band_eV": 0.2, "hole_mass_mₑ": 21, "hole_masses_by_direction_mₑ": {"at 24° from [101]": 14, "at 18° from [10−1]": 19, "at 4° from b": "over 50"}, "hole_density_of_states_mass_mₑ": 12, "effective_density_of_valence_states_at_300_K_per_cm3": 1e+21, "valence_top_at": "zone-boundary point k = (0.5, 0.5, 0)", "distance_to_the_next_valence_band_eV": 0.23}, "ground_state": {"method": "r²SCAN+rVV10", "program": "dft", "energy_above_hull_meV_per_atom": 194, "magnetic_order": "none"}, "notes_on_the_results": {"notes": ["Electrons, whose edge lies at Γ: 4.71 mₑ at 6° from [1−11], 21.9 at 24° from a and 80 at 24° from b, with a harmonic mean of 11.1. Their density-of-states mass, with all bands and valleys, is 10.9 mₑ. At the edge's own wavevector, the next band lies 0.38 eV higher. Among the states within 0.1 eV of the edge, that vertical distance falls to about 0.20 eV.", "Holes, whose edge lies at the zone-boundary point k = (0.5, 0.5, 0): 14.2 mₑ at 24° from [101], 19.4 at 18° from [10−1] and 56 at 4° from b, with a harmonic mean of 21.5. Their density-of-states mass, with all bands and valleys, is 11.8 mₑ. At the edge's own wavevector, the next band lies 0.37 eV lower. Among the states within 0.1 eV of the edge, that vertical distance falls to about 0.23 eV.", "The remaining notes are on the crystal's structure and ground state.", "Its volume ends 8% smaller than in the measured structure from which it began. The calculation leaves out thermal and zero-point expansion."], "on_the_method": {"known_error": "We have no test on crystals of molecules or on bands as narrow as its electrons' and holes', whose masses depend strongly on the functional, and whose real carriers often hop as small polarons."}}, "run_times": {"this_property": ["r²SCAN+rVV10 single point with band energies, 5 runs (50 atoms, 24 k-points): from 8 s (bands at 2 k-points) to 80 s (bands at 320 k-points) on 16 vCPUs, summing to 3.5 min.", "BoltzTraP2, band interpolation and Boltzmann transport (50 atoms, 4 bands, 327 irreducible k-points): 3 s on 4 vCPUs (AMD EPYC).", "Together these used 56 vCPU-minutes."]}}